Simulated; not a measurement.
{"formula": "SrRu2O8", "space_group": "C2/c", "property": "electric field gradients and quadrupole couplings", "method": {"name": "r²SCAN", "program": "dft", "known_error": "In our tests on 74 crystals, none a known magnet or with a U, 83 quadrupole couplings lay typically 10% from the measured ones, but small ones can be far off, and in four salts with nearly degenerate d orbitals Fe's Mössbauer splittings were mostly 1.6 to 3 times too large."}, "notes": ["The gradients are for atoms at rest. Vzz is the tensor's principal value of largest size. A coupling is the size of eQVzz/h, for the isotope's tabulated quadrupole moment Q (Stone, IAEA, INDC(NDS)-0833, 2021). A site's number counts its element's sites in the structure's order.", "The gradients are those of the magnetic state, whose order, uneven filling of the orbitals or slight distortion can give a site a gradient or an asymmetry that the structure's symmetry forbids. Where it makes a site's atoms differ, the largest is given. An NQR line leaves out the hyperfine field of that order, which would split it.", "The remaining notes are on the crystal's structure and ground state.", "Without a U, r²SCAN can turn an insulating oxide or halide with moments into a metal.", "r²SCAN can give a metal moments that are too large, or that the real one lacks, and can choose the wrong order."], "caution": "Some of these results are doubtful; see the notes after them.", "structure": {"cell": {"a": 12.628, "b": 5.443, "c": 10.252, "beta": 108.81}, "sites": [["Sr", "4e", 0, 0.0414, 0.25], ["Ru", "8f", 0.1596, 0.4859, 0.5627], ["O", "8f", 0.0821, 0.4746, 0.3899], ["O", "8f", 0.1221, 0.2439, 0.6459], ["O", "8f", 0.1257, 0.2484, 0.1305], ["O", "8f", 0.1996, 0.0138, 0.4203]], "relaxed_in": "r²SCAN", "starting_structure": "a calculated one from the Alexandria database"}, "values": {"sites": {"Sr": {"Vzz_1e21_V_per_m2": -7.1, "asymmetry": 0.23, "isotope": "87Sr", "quadrupole_coupling_size_MHz": 52.4, "highest_NQR_line_MHz": 8.7}, "Ru": {"Vzz_1e21_V_per_m2": 3.22, "asymmetry": 0.69, "isotope": "101Ru", "quadrupole_coupling_size_MHz": 35.8, "highest_NQR_line_MHz": 9.96}, "O1": {"Vzz_1e21_V_per_m2": 7.83, "asymmetry": 0.21, "Vzz_axis": "towards a neighbouring Ru", "isotope": "17O", "quadrupole_coupling_size_MHz": 4.85, "highest_NQR_line_MHz": 1.44}, "O2": {"Vzz_1e21_V_per_m2": 6.97, "asymmetry": 0.24, "Vzz_axis": "towards a neighbouring Ru", "isotope": "17O", "quadrupole_coupling_size_MHz": 4.31, "highest_NQR_line_MHz": 1.28}, "O3": {"Vzz_1e21_V_per_m2": 7.46, "asymmetry": 0.23, "Vzz_axis": "towards a neighbouring Ru", "isotope": "17O", "quadrupole_coupling_size_MHz": 4.62, "highest_NQR_line_MHz": 1.37}, "O4": {"Vzz_1e21_V_per_m2": 8.02, "asymmetry": 0.21, "Vzz_axis": "towards a neighbouring Ru", "isotope": "17O", "quadrupole_coupling_size_MHz": 4.96, "highest_NQR_line_MHz": 1.48}}}, "ground_state": {"method": "r²SCAN", "program": "dft", "energy_above_hull_meV_per_atom": 95, "magnetic_order": "ferromagnetic"}, "notes_on_the_results": {"notes": ["By Löwdin's projections, O1's p orbital along the axis of Vzz holds 1.41 electrons, and the two across it 1.63 each on average; O3's p orbital along the axis of Vzz holds 1.41 electrons, and the two across it 1.63 each on average; O4's p orbital along the axis of Vzz holds 1.42 electrons, and the two across it 1.65 each on average. These counts move charge from anions to cations, so they compare only between sites with like neighbours, and to about 0.03 electron. In our tests such counts followed large changes of a gradient, but not always those of about 10%.", "At Sr and Ru, a coarser mesh of k-points may change the gradient by up to a quarter, or by 0.04 × 10²¹ V/m² where it is small.", "The remaining notes are on the crystal's structure and ground state.", "The ground state leaves out spin–orbit coupling, which is strong on Ru, and can change or remove the moments, and with them the order and any gap."]}, "run_times": {"this_property": ["r²SCAN single point with electric field gradients, 2 runs (22 atoms, spin-polarised): 50 s (288 k-points) and 1.9 min (576 k-points) on 16 vCPUs (AMD EPYC).", "r²SCAN single point (22 atoms, 288 k-points, spin-polarised): 71 s on 16 vCPUs (AMD EPYC).", "Together these used 62 vCPU-minutes."]}}